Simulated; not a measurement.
{"formula": "Fe2Ni3Ir5", "space_group": "C2/m", "property": "Mössbauer parameters", "of": {"nucleus": "193Ir"}, "method": {"name": "r²SCAN", "program": "dft", "known_error": "These runs use the DFT code's usual PAW data, as the ground state did."}, "notes": ["The hyperfine field rests on the calculated magnetic order, leaves out its orbital and dipolar parts, which can be as large, and isn't given as a value. It has hardly been tested at this nucleus, and may be several times off.", "Spin–orbit coupling is left out, which can move the gradients at and beside Ir. In our tests it moved some heavy elements' by next to nothing, and Bi's in Bi₂Se₃ by over half.", "The gradients are those of the magnetic state, whose order, uneven filling of the orbitals or slight distortion can give a site a gradient or an asymmetry that the structure's symmetry forbids.", "The remaining notes are on the crystal's structure and ground state.", "r²SCAN puts the magnetic metals Cr, Fe and Co too low in energy beside many of their compounds, so one that has been made can seem unstable, most of all where that element is among its competing phases.", "r²SCAN can give a metal moments that are too large, or that the real one lacks, and can choose the wrong order."], "values": {"sites": {"Ir1": {"isomer_shift_mm_per_s": 0.72, "quadrupole_splitting_mm_per_s": -1.48, "Vzz_1e21_V_per_m2": -9.57, "asymmetry": 0.02, "Vzz_axis": "towards a neighbouring Ir", "contact_hyperfine_field_T": null}, "Ir2": {"isomer_shift_mm_per_s": 0.59, "quadrupole_splitting_mm_per_s": -0.98, "Vzz_1e21_V_per_m2": -6.2, "asymmetry": 0.42, "Vzz_axis": "at 77° to its shortest bond (to Ir)", "contact_hyperfine_field_T": null}, "Ir3": {"isomer_shift_mm_per_s": 0.74, "quadrupole_splitting_mm_per_s": -1.35, "Vzz_1e21_V_per_m2": -8.04, "asymmetry": 0.76, "Vzz_axis": "at 69° to its shortest bond (to Fe)", "contact_hyperfine_field_T": null}}, "mean_isomer_shift_mm_per_s": 0.68}, "structure": {"cell": {"a": 8.304, "b": 3.651, "c": 8.437, "beta": 90.76}, "sites": [["Fe", "4i", 0.1945, 0, 0.3968], ["Ni", "2a", 0, 0, 0], ["Ni", "4i", 0.1058, 0, 0.696], ["Ir", "2d", 0, 0.5, 0.5], ["Ir", "4i", 0.299, 0, 0.105], ["Ir", "4i", 0.4045, 0, 0.7981]], "relaxed_in": "r²SCAN", "starting_structure": "a calculated one from the Alexandria database"}, "ground_state": {"method": "r²SCAN", "program": "dft", "energy_above_hull_meV_per_atom": 31, "magnetic_order": "antiferromagnetic"}, "notes_on_the_results": {"notes": ["The parameters are for atoms at rest. Velocities are for the γ ray of 73 keV. The splitting has the sign of eQVzz, for the ground level's tabulated quadrupole moment Q of +751 mb (Stone, IAEA, INDC(NDS)-0833, 2021). A site's number counts its element's sites in the structure's order.", "At Ir1 the calculation gives a contact hyperfine field of zero.", "At Ir2 the calculation gives a contact hyperfine field of size 11.6 T.", "At Ir3 the calculation gives a contact hyperfine field of size 12.5 T.", "By Löwdin's projections in the DFT code, Ir1's d orbitals hold 8.08 electrons, and dxy + dx²−y² − (dxz + dyz)/2 − dz² is +0.14, with z along the axis of Vzz; Ir2's d orbitals hold 7.95 electrons, and dxy + dx²−y² − (dxz + dyz)/2 − dz² is −0.10, with z along the axis of Vzz; Ir3's d orbitals hold 7.95 electrons, and dxy + dx²−y² − (dxz + dyz)/2 − dz² is 0.00, with z along the axis of Vzz. These counts move charge from anions to cations, so they compare only between sites with like neighbours, and to about 0.03 electron. A positive imbalance makes Vzz more positive, but uneven p orbitals, which aren't counted, often outweigh it.", "The isomer shift is against Ir metal, from the density at the nucleus by a straight line that is fitted to the measured shifts of 7 sites. So few sites make the known error itself unsure, and five of them are complex ions, which we calculated in salts of our own choice."]}, "run_times": {"this_property": ["r²SCAN single point with electric field gradients (20 atoms, 768 k-points, spin-polarised): 6.0 min on 16 vCPUs (Intel Xeon).", "r²SCAN single point with electric field gradients on a coarser k-mesh as a check (20 atoms, 405 k-points, spin-polarised): 8.9 min on 16 vCPUs (Intel Xeon).", "r²SCAN single point (20 atoms, 405 k-points, spin-polarised): 3.7 min on 16 vCPUs (Intel Xeon).", "Together these used 5.0 vCPU-hours."]}}